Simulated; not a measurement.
{"formula": "In6S7", "space_group": "P2_1/m", "property": "spin–orbit splittings at the band edges", "method": {"name": "r²SCAN with spin–orbit coupling", "program": "dft", "known_error": "In our tests on 11 semiconductors with no atom heavier than tellurium, r²SCAN's split-off energies were typically 5% under the measured ones (in Carrier and Wei, arXiv:cond-mat/0403409), while its gaps are usually too narrow, and its spin splittings have had only one test against measurement (Sakano et al., arXiv:1205.3005)."}, "notes": ["The bands, and so the gap, were made self-consistent with spin–orbit coupling, with no atom moved.", "The crystal has an inversion, which with time reversal keeps every level twofold, so no band's spins are split.", "Coordinates of k are in the reciprocal axes of the conventional cell."], "caution": "The crystal's structure or ground state is in some doubt; see the notes after the results.", "values": {"r²SCAN_gap_without_the_coupling_eV": 0.46, "r²SCAN_gap_with_the_coupling_eV": 0.46, "valence_top_at": "zone-boundary point k = (0, 0, 0.5)", "conduction_bottom_at": "zone-boundary point k = (0, 0, 0.5)", "valence_spin_splitting_meV": 0, "valence_spin_splitting_coefficient_α_eV_Å": 0, "conduction_spin_splitting_meV": 0, "conduction_spin_splitting_coefficient_α_eV_Å": 0}, "measured": ["The measured band gap is 0.93 eV, a direct gap, at an unstated temperature, by optical spectroscopy, taken here to be of the form with space group P2_1/m (Ho et al., Applied Physics Letters, 2012).", "Another published value of the band gap is 0.64 eV, at an unstated temperature, from electrical transport measurements, on a single crystal, taken here to be of the form with space group P2_1/m (Gamal, Crystal Research and Technology, 1997).", "A measured gap includes the effects of vibrations and of spin–orbit coupling, which usually narrow it, and an optical one is lower again by the exciton's binding. Where the gap is indirect, a value that isn't said to be direct or indirect may be the lowest direct gap.", "Measured: band gap 0.75 eV (intrinsic dark conductivity).", "Measured: band gap 0.64 eV (single crystal, electrical conductivity and Hall coefficient against temperature)."], "structure": {"cell": {"a": 9.168, "b": 3.906, "c": 17.39, "beta": 101.98}, "sites": [["In", "2e", 0.0239, 0.25, 0.1035], ["In", "2e", 0.0711, 0.25, 0.6238], ["In", "2e", 0.327, 0.25, 0.9689], ["In", "2e", 0.4719, 0.25, 0.7768], ["In", "2e", 0.6442, 0.25, 0.4531], ["In", "2e", 0.8172, 0.25, 0.6875], ["S", "2e", 0.1163, 0.25, 0.8485], ["S", "2e", 0.1671, 0.25, 0.4971], ["S", "2e", 0.2381, 0.25, 0.2286], ["S", "2e", 0.537, 0.25, 0.0894], ["S", "2e", 0.5583, 0.25, 0.5898], ["S", "2e", 0.7511, 0.25, 0.324], ["S", "2e", 0.8313, 0.25, 0.9675]], "relaxed_in": "r²SCAN", "starting_structure": "a measured one from the Crystallography Open Database"}, "ground_state": {"method": "r²SCAN", "program": "dft", "energy_above_hull_meV_per_atom": 23, "magnetic_order": "none"}, "notes_on_the_results": {"notes": ["Without the coupling, neither edge is a threefold level that lies clear of the other bands, so no split-off energy is given.", "The remaining notes are on the crystal's structure and ground state.", "In r²SCAN, a gap as narrow as this crystal's is often half the real one, or less."]}, "run_times": {"this_property": ["r²SCAN+SOC single point with band energies (26 atoms, 24 k-points, with a search for the band edges over many further k-points): 30 s on 16 vCPUs (AMD EPYC)."]}}